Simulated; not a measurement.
{"material": "amorphous Al₅₄Si₂₆Hf₂₀ oxynitride with 28% N", "family": "amorphous high-κ oxides", "design": {"base": "Al", "second": "Si", "second_percent": 26, "third": "Hf", "third_percent": 20, "fourth": null, "fourth_percent": 0, "nitrogen": 28}, "nominal_atomic_percent": {"Al": 21.45, "Hf": 7.94, "N": 16.88, "O": 43.4, "Si": 10.33}, "method": "One cell of this glass, which learned potentials quenched from the melt and DFT then relaxed. One cell's values scatter about the glass's. Springs kept the hot anions from pairing. So fast a quench leaves more disorder than a real glass has, and the composition may really crystallise or unmix. VASP then calculated the cells in r²SCAN+rVV10 at one k-point, without spin. A cell counts as relaxed if no force is over 0.15 eV/Å. A learned potential proposes how the ions follow a strain or a field, and directions in which it slides are pinned. That can leave one cell's modulus a fifth too high. The moduli are Voigt's averages, an upper bound. Neighbours are counted within 1.32 times the cation's usual distance to its three nearest anions, and their means are over the cations. The mean bond length averages each kind of bond's median. The formation energy is from the elements' crystals and molecules, whose runs had their own cutoff and k-meshes, with no correction. The electrons' responses are plain r²SCAN's. The spectrum is of independent electrons on a finer mesh, with the empty bands raised by HSE06's shift. Tauc's line is fitted where α is 30,000 to 200,000 per cm, and no gap is given where it ends well below the cells' lowest transitions. The index is at 633 nm, from ε∞ in a finite field, with that spectrum's dispersion.", "check_against_measurements": {"summary": "Against measurements on dense films and bulk glasses of oxides and oxynitrides, this method's mean error, and its root-mean-square error in a change, were: density 1% low and 5% (45 cases); Young's modulus 18% low and 21% (29 cases); index 1% high and 3% (34 cases); dielectric constant κ 3% low and 37% (76 cases); Tauc gap 13% low and 23% (31 cases, and 1 with no value). Over amorphous materials of all sorts, they were 1% high and 2% for 50 bond lengths, and 1% high and 13% for 53 coordination numbers. No formation energy or thermal conductivity was compared.", "properties": {"density": {"bar": "met", "least_change_taken_as_resolved": "12%"}, "Young's modulus": {"bar": "missed, with an error in a change of 21% (23% among films), against a bar of 11% and 64% for predicting no change", "least_change_taken_as_resolved": "26%"}, "refractive index": {"bar": "missed, with an error in a change of 4.1% among films, against a bar of 3.5% and 19% for predicting no change", "least_change_taken_as_resolved": "7%"}, "dielectric constant κ": {"bar": "missed, with an error in a change of 37% (45% among films), against a bar of 15% and 90% for predicting no change", "least_change_taken_as_resolved": "57%"}, "Tauc gap": {"bar": "missed, with an error in a change of 23%, against a bar of 9% and 39% for predicting no change", "least_change_taken_as_resolved": "26%"}, "mean bond length": {"bar": "missed, with an error in a change of 2.7% among films, against a bar of 2% and 22% for predicting no change", "least_change_taken_as_resolved": "4%"}, "mean coordination number": {"bar": "missed, with an error in a change of 13% (15% among films), against a bar of 10% and 69% for predicting no change", "least_change_taken_as_resolved": "17%"}}}, "atoms_in_the_cell": {"Al": 21, "Hf": 8, "N": 17, "O": 42, "Si": 10}, "density_g_per_cm3": 4.757, "youngs_modulus_gpa": 152.213, "mean_coordination": 4.744, "mean_bond_length_angstrom": 1.89, "formation_energy_ev_per_atom": -2.648, "bulk_modulus_gpa": 95.277, "shear_modulus_gpa": 61.688, "failures": [], "structure_from_the_learned_potential": {"cubic_cell_side_angstrom": 10.384, "positions_angstrom": {"Al": [[4.857, 7.218, 2.281], [8.143, 7.23, 3.426], [3.159, 5.281, 3.327], [5.175, 5.183, 10.116], [9.563, 10.271, 7.206], [1.677, 0.375, 1.192], [8.222, 2.393, 7.543], [10.256, 4.615, 8.113], [4.561, 4.353, 6.91], [3.474, 2.406, 4.65], [9.392, 1.549, 2.272], [7.362, 7.633, 0.329], [2.763, 0.027, 8.896], [6.429, 3.524, 5.223], [6.45, 4.926, 2.357], [0.135, 9.071, 9.375], [7.723, 0.366, 9.861], [2.937, 7.234, 9.719], [4.443, 9.144, 7.077], [1.615, 9.231, 6.225], [10.319, 1.824, 5.332]], "Hf": [[7.308, 5.707, 7.922], [4.997, 7.026, 5.208], [7.055, 10.213, 2.324], [1.039, 3.737, 0.978], [4.272, 2.652, 1.308], [4.693, 9.779, 0.549], [10.175, 9.426, 3.791], [5.097, 1.85, 8.153]], "N": [[1.163, 7.566, 9.889], [4.828, 2.855, 5.832], [4.012, 1.124, 9.766], [9.736, 3.606, 5.003], [0.715, 7.744, 2.665], [5.757, 4.018, 1.032], [0.976, 3.828, 9.339], [1.001, 5.092, 6.73], [3.005, 5.819, 8.474], [9.784, 3.3, 2.189], [6.302, 0.47, 4.147], [3.399, 7.163, 3.418], [6.661, 9.349, 0.204], [8.046, 9.873, 6.207], [6.887, 7.513, 4.71], [5.216, 9.057, 2.558], [8.932, 0.986, 3.995]], "O": [[6.251, 5.081, 6.136], [5.423, 1.06, 1.553], [9.08, 7.929, 0.008], [8.561, 4.07, 7.719], [8.459, 8.808, 2.657], [2.347, 7.631, 6.437], [7.414, 2.185, 5.959], [3.35, 3.241, 7.865], [6.639, 6.348, 9.705], [5.58, 4.383, 8.463], [9.33, 5.741, 3.327], [8.201, 1.038, 1.08], [7.376, 4.015, 3.655], [1.388, 5.267, 4.078], [5.15, 5.638, 3.324], [3.437, 4.098, 10.361], [0.26, 0.303, 2.16], [3.648, 8.856, 9.305], [9.116, 10.202, 8.987], [9.361, 7.915, 4.906], [1.298, 0.022, 9.879], [0.402, 9.062, 7.595], [4.318, 6.776, 0.565], [0.367, 0.083, 5.599], [2.134, 2.073, 1.334], [1.843, 9.226, 4.327], [4.492, 9.076, 5.244], [5.425, 0.113, 7.5], [2.717, 9.413, 1.743], [5.125, 7.507, 7.129], [7.059, 6.65, 1.94], [2.855, 10.14, 7.159], [8.057, 7.331, 7.179], [1.696, 2.74, 5.18], [3.667, 0.839, 3.887], [7.143, 1.741, 8.788], [9.749, 1.691, 7.101], [3.558, 5.442, 5.862], [3.598, 3.511, 3.198], [9.426, 5.895, 8.975], [10.174, 5.679, 1.073], [1.959, 5.32, 1.881]], "Si": [[10.164, 6.705, 10.184], [4.812, 10.08, 3.983], [0.886, 4.254, 5.278], [2.264, 8.329, 3.019], [7.979, 8.201, 5.826], [7.619, 0.711, 5.109], [0.549, 6.1, 2.584], [2.372, 6.113, 6.899], [9.081, 4.066, 3.535], [2.593, 4.201, 8.95]]}}, "structure_relaxed_by_dft": {"cubic_cell_side_angstrom": 10.36, "positions_angstrom": {"Al": [[4.884, 7.201, 2.282], [8.133, 7.214, 3.416], [3.177, 5.262, 3.314], [5.139, 5.171, 10.079], [9.557, 10.258, 7.186], [1.678, 0.37, 1.192], [8.2, 2.411, 7.531], [10.193, 4.639, 8.088], [4.526, 4.322, 6.886], [3.454, 2.384, 4.647], [9.38, 1.542, 2.258], [7.339, 7.617, 0.319], [2.758, 0.053, 8.865], [6.399, 3.498, 5.196], [6.432, 4.901, 2.343], [0.142, 9.047, 9.346], [7.703, 0.363, 9.828], [2.932, 7.217, 9.688], [4.422, 9.05, 7.138], [1.647, 9.25, 6.202], [10.291, 1.839, 5.319]], "Hf": [[7.234, 5.728, 7.879], [4.998, 6.972, 5.206], [7.033, 10.212, 2.324], [1.043, 3.749, 0.966], [4.254, 2.634, 1.285], [4.675, 9.756, 0.553], [10.148, 9.407, 3.796], [5.091, 1.818, 8.088]], "N": [[1.16, 7.547, 9.859], [4.813, 2.813, 5.83], [4.008, 1.133, 9.745], [9.707, 3.613, 4.99], [0.716, 7.733, 2.66], [5.733, 4.003, 1.01], [0.946, 3.828, 9.299], [0.968, 5.143, 6.711], [3.01, 5.792, 8.454], [9.775, 3.294, 2.184], [6.269, 0.479, 4.152], [3.415, 7.145, 3.418], [6.646, 9.336, 0.205], [8.048, 9.854, 6.182], [6.883, 7.483, 4.704], [5.212, 9.039, 2.574], [8.903, 1.001, 3.976]], "O": [[6.199, 5.061, 6.09], [5.416, 1.056, 1.547], [9.062, 7.92, 0.037], [8.507, 4.095, 7.671], [8.435, 8.794, 2.654], [2.428, 7.662, 6.48], [7.397, 2.185, 5.949], [3.322, 3.213, 7.835], [6.599, 6.338, 9.683], [5.548, 4.375, 8.427], [9.296, 5.73, 3.311], [8.199, 1.034, 1.059], [7.353, 3.98, 3.635], [1.374, 5.266, 4.055], [5.145, 5.601, 3.335], [3.402, 4.083, 10.337], [0.267, 0.296, 2.163], [3.657, 8.832, 9.213], [9.1, 10.17, 8.958], [9.352, 7.886, 4.892], [1.306, 0.016, 9.858], [0.432, 9.061, 7.563], [4.296, 6.773, 0.565], [0.383, 0.111, 5.574], [2.124, 2.07, 1.324], [1.844, 9.189, 4.332], [4.506, 9.022, 5.282], [5.435, 0.053, 7.516], [2.724, 9.384, 1.735], [5.18, 7.421, 7.144], [7.006, 6.647, 1.934], [2.87, 10.18, 7.13], [8.074, 7.328, 7.179], [1.691, 2.762, 5.186], [3.635, 0.806, 3.905], [7.119, 1.739, 8.765], [9.722, 1.7, 7.086], [3.519, 5.415, 5.84], [3.591, 3.485, 3.197], [9.367, 5.888, 8.983], [10.169, 5.657, 1.078], [1.981, 5.313, 1.873]], "Si": [[10.139, 6.694, 10.171], [4.796, 10.03, 4.013], [0.871, 4.272, 5.274], [2.269, 8.298, 3.015], [7.971, 8.18, 5.817], [7.596, 0.711, 5.098], [0.564, 6.088, 2.591], [2.366, 6.12, 6.895], [9.056, 4.056, 3.52], [2.568, 4.175, 8.916]]}}, "run_times": ["melt and quench on the learned potential PET-MAD-S 1.6 (with VASP's single points, to correct its pressure), 6 runs (98 to 103 atoms): 7,643 to 10,694 s each on 4 vCPUs (AMD EPYC).", "r²SCAN+rVV10 relaxation in VASP, 6 runs (98 to 103 atoms): 218 to 597 s each on 16 vCPUs (AMD EPYC, Intel Xeon).", "r²SCAN response to a field in VASP, 4 runs (98 to 103 atoms): 652 to 1,849 s each on 16 vCPUs (AMD EPYC, Intel Xeon).", "r²SCAN+rVV10 force constants in VASP, 4 runs (98 to 103 atoms): 373 to 553 s each on 16 vCPUs (AMD EPYC, Intel Xeon).", "r²SCAN+rVV10 elastic constants in VASP, 6 runs (98 to 103 atoms): 556 to 923 s each on 16 vCPUs (AMD EPYC, Intel Xeon).", "HSE06 levels in VASP, 4 runs (98 to 103 atoms): 104 to 179 s each on 16 vCPUs (AMD EPYC, Intel Xeon).", "r²SCAN optical spectrum in VASP, 4 runs (98 to 103 atoms): 537 to 687 s each on 16 vCPUs (AMD EPYC)."]}